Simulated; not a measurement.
{"formula": "La3Co2Ni7", "space_group": "R-3m", "property": "Bader charges", "method": {"name": "r²SCAN, with Bader's analysis of the density", "program": "our DFT code", "known_error": "In our tests on over 100 crystals, our DFT code's and VASP's mean charges of an element differed by 0.01 e in the median, and by about 0.3 e at most, in perchlorates, where our DFT code's match a calculation with all the electrons."}, "notes": ["Sites are numbered by element in the order of the structure's list, and are given only where an element's atoms differ by 0.05 e or more.", "A Bader charge is not an oxidation state: in a salt it's usually smaller, and in an alloy it also counts how the atoms share the space.", "Our own script averages the atoms' charges, and gives any maximum of the density on a bond between two like atoms of a non-metal or metalloid to those atoms.", "Electrons between the atoms, as in an electride, count as an atom's unless the density has a maximum there.", "The remaining notes are on the crystal's structure and ground state.", "r²SCAN puts the magnetic metals Cr, Fe and Co too low in energy beside many of their compounds, so one that has been made can seem unstable, most of all where that element is among its competing phases.", "r²SCAN can give a metal moments that are too large, or that the real one lacks, and can choose the wrong order."], "caution": "The crystal's structure or ground state is in some doubt; see the notes after the results.", "structure": {"cell": {"a": 5.022, "c": 24.94}, "sites": [["La", "3a", 0, 0, 0], ["La", "6c", 0, 0, 0.1376], ["Co", "6c", 0, 0, 0.3326], ["Ni", "3b", 0, 0, 0.5], ["Ni", "18h", 0.1657, 0.8343, 0.4128]], "relaxed_in": "r²SCAN", "starting_structure": "a calculated one from the Alexandria database"}, "values": {"mean_charges_e": {"La": 1.22, "Co": -0.12, "Ni": -0.49}, "charges_of_unlike_sites_e": {"La1": 1.34, "La2": 1.16, "Ni1": -0.56, "Ni2": -0.48}, "mean_basin_volumes_Å3": {"La": 19.4, "Co": 12.7, "Ni": 14.0}}, "ground_state": {"method": "r²SCAN", "program": "our DFT code", "energy_above_hull_meV_per_atom": 59, "magnetic_order": "antiferromagnetic", "kind_of_order_is_decided_in_this_method": false}, "notes_on_the_results": {"notes": ["The remaining notes are on the crystal's structure and ground state.", "The magnetic order is undecided, since the lowest states are too close to rank with confidence."]}, "run_times": {"this_property": ["Our DFT code, r²SCAN single point with Bader charges (24 atoms, 256 k-points, spin-polarised): 4.0 min on 16 vCPUs (Intel Xeon)."]}}